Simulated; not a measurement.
{"formula": "Mg14FeCrO16", "space_group": "Pmmm", "property": "refractive index and optical absorption", "method": {"name": "r²SCAN+U by independent particles, moved to HSE06's gap, without excitons, local fields, phonons or spin–orbit coupling", "program": "dft", "known_error": "We have no test on magnets, and in our tests on 54 other crystals with direct gaps over 1.2 eV, it missed the refractive index measured below the gap by 3% on average."}, "notes": ["In a magnet one shift for all transitions is crude, and those within an ion's own shell, which colour many such crystals, are missing.", "The onsets share the error of HSE06's gap. In our tests on 44 magnetic insulators of 3d metals, HSE06 missed the measured gap, mostly an edge of absorption, by 0.7 eV on average, and was usually too wide.", "The remaining notes are on the crystal's structure and ground state.", "In our tests on oxides, the gap in r²SCAN with a U missed measured ones by 0.5 eV on average, and was about as often too wide as too narrow.", "r²SCAN+U can choose the wrong magnetic order, or give one to a crystal that really has none.", "With a U, an order of the d orbitals can distort a crystal far more than it really does."], "caution": "The crystal's structure or ground state is in some doubt; see the notes after the results.", "structure": {"cell": {"a": 4.223, "b": 8.365, "c": 8.571}, "sites": [["Mg", "1a", 0, 0, 0], ["Mg", "1g", 0, 0.5, 0.5], ["Mg", "2o", 0.5, 0.2493, 0], ["Mg", "2p", 0.5, 0.2499, 0.5], ["Mg", "2s", 0.5, 0, 0.2505], ["Mg", "2t", 0.5, 0.5, 0.254], ["Mg", "4u", 0, 0.2507, 0.2508], ["Fe", "1c", 0, 0, 0.5], ["Cr", "1e", 0, 0.5, 0], ["O", "1b", 0.5, 0, 0], ["O", "1d", 0.5, 0, 0.5], ["O", "1f", 0.5, 0.5, 0], ["O", "1h", 0.5, 0.5, 0.5], ["O", "2m", 0, 0.2526, 0], ["O", "2n", 0, 0.2481, 0.5], ["O", "2q", 0, 0, 0.241], ["O", "2r", 0, 0.5, 0.2651], ["O", "4v", 0.5, 0.2501, 0.2498]], "relaxed_in": "r²SCAN+U (U = 2.5 eV on Fe and 1 eV on Cr)", "starting_structure": "a calculated one from the Materials Project"}, "values": {"refractive_index_at_long_wavelengths": 1.74, "electronic_permittivity": 3.02, "refractive_index_at_589_nm": 1.76, "refractive_index_at_589_nm_by_polarisation": {"along a": 1.77, "along b": 1.75, "along c": 1.75}, "birefringence_at_long_wavelengths": 0.013, "birefringence_at_589_nm": 0.019, "abbe_number": 39, "onset_of_direct_absorption_at_1_per_μm_eV": 2.87, "onset_above_band_gap_eV": 0.12, "onset_of_direct_absorption_at_10_per_μm_eV": 6.17, "direct_absorption_at_589_nm_per_μm": 0, "efficiency_of_an_ideal_solar_cell_0.5_μm_thick_by_direct_absorption_percent": 2.5}, "ground_state": {"method": "r²SCAN+U", "program": "dft", "energy_above_hull_meV_per_atom": 59, "magnetic_order": "antiferromagnetic"}, "notes_on_the_results": {"notes": ["Every transition is moved up by 1.22 eV, which makes the least direct gap 2.86 eV, as in HSE06. The band gap in HSE06 is 2.74 eV, and without phonons nothing is absorbed between the two. The calculated cell, of 64 atoms, is nearly 32 copies of a smaller one, whose bands it folds together, so the least direct gap here may be an indirect gap of that smaller cell.", "The transition across r²SCAN+U's least direct gap is forbidden or nearly so: its Kane energy 2|p|²/m is under 0.01 eV. No transition at that point up to 3.0 eV higher has a mean Kane energy of 1 eV.", "Some polarisation reaches 1 per μm at 2.86 eV, and at 3.04 eV all of them do, a spread of 0.19 eV. By axis, it is first reached at 2.86 eV along a, 3.03 eV along b and 3.04 eV along c. In between, the strongest absorption falls back to 1.3 per μm, at 3.04 eV.", "Up to 10 eV, the mean ε₂, smoothed by 0.1 eV, has peaks of 0.52 at 6.3 eV and 1.8 at 7.9 eV.", "Sunlight (AM1.5G) offers 3.6 mA/cm² above the band gap of 2.74 eV, of which a film 500 nm thick on a mirror, with no reflection at its front, absorbs 1.1 by direct transitions. With only the radiative loss of a perfect absorber with that gap, a film's efficiency would be 2.5%.", "The remaining notes are on the crystal's structure and ground state.", "The crystal's relaxation began in space group P4/mmm with 32 atoms in the primitive cell, and didn't keep that symmetry.", "The lowest calculated mixture of competing phases rests on the fitted energy of Fe, with which that metal's compounds are usually off by 0.1 eV for each of its atoms, and seldom by over 0.3. Alloys and other metal-rich compounds of Fe are left out in r²SCAN+U, and one of them might lower the mixture."]}, "run_times": {"this_property": ["HSE06 single point with band energies (64 atoms, 12 k-points, bands at 6 k-points, spin-polarised): 2.7 min on 32 vCPUs (Intel Xeon).", "r²SCAN+U single point with independent-particle optics (64 atoms, 60 k-points, 15-point k-mesh for the optics, 436 bands, k·p interpolation between the k-points, spin-polarised): 5.2 min on 16 vCPUs (Intel Xeon).", "r²SCAN+U single point with independent-particle optics (64 atoms, 60 k-points, 1 k-point for the optics, 102 empty bands, spin-polarised): 2.5 min on 16 vCPUs (Intel Xeon).", "Together these used 3.5 vCPU-hours."]}}